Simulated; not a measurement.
{"formula": "Bi2Mo2O7(TeO3)2", "space_group": "P-1", "property": "electric field gradients and quadrupole couplings", "method": {"name": "r²SCAN", "program": "dft", "known_error": "In our tests on 74 crystals, 83 quadrupole couplings of various elements lay typically 10% from the measured ones, and within 25% four times in five, though small ones can be far off."}, "notes": ["The gradients are for atoms at rest. Vzz is the tensor's principal value of largest size. A coupling is the size of eQVzz/h, for the isotope's tabulated quadrupole moment Q (Stone, IAEA, INDC(NDS)-0833, 2021, and for Bi arXiv:2503.19488). A site's number counts its element's sites in the structure's order. The gradients are calculated with harder PAW data than usual, which can change the gradients at elements other than Bi by about a tenth.", "Spin–orbit coupling is left out, which can move the gradients at and beside Bi and Te. In our tests it moved some heavy elements' by next to nothing, and Bi's in Bi₂Se₃ by over half.", "The remaining notes are on the crystal's structure and ground state.", "With spin–orbit coupling a gap in r²SCAN is usually too narrow, so it needn't be nearer the real one than the gap without."], "caution": "Some of these results are doubtful; see the notes after them.", "values": {"sites": {"Bi1": {"Vzz_1e21_V_per_m2": -13.2, "asymmetry": 0.73, "Vzz_axis": "at 47° to its shortest bond (to O)", "isotope": "209Bi", "quadrupole_coupling_size_MHz": 135, "highest_NQR_line_MHz": 21.5}, "Bi2": {"Vzz_1e21_V_per_m2": -19.2, "asymmetry": 0.32, "Vzz_axis": "towards a neighbouring O", "isotope": "209Bi", "quadrupole_coupling_size_MHz": 196, "highest_NQR_line_MHz": 32.4}, "Mo1": {"Vzz_1e21_V_per_m2": -7.84, "asymmetry": 0.92, "isotope": "95Mo", "quadrupole_coupling_size_MHz": 4.17, "highest_NQR_line_MHz": 1.12}, "Mo2": {"Vzz_1e21_V_per_m2": 10.7, "asymmetry": 0.82, "isotope": "95Mo", "quadrupole_coupling_size_MHz": 5.71, "highest_NQR_line_MHz": 1.56}, "Te1": {"Vzz_1e21_V_per_m2": -48.9, "asymmetry": 0.23}, "Te2": {"Vzz_1e21_V_per_m2": -50.7, "asymmetry": 0.21}, "O1": {"Vzz_1e21_V_per_m2": 2.62, "asymmetry": 0.95, "isotope": "17O", "quadrupole_coupling_size_MHz": 1.62, "highest_NQR_line_MHz": 0.433}, "O2": {"Vzz_1e21_V_per_m2": 11.4, "asymmetry": 0.59, "isotope": "17O", "quadrupole_coupling_size_MHz": 7.08, "highest_NQR_line_MHz": 2.0}, "O3": {"Vzz_1e21_V_per_m2": 9.65, "asymmetry": 0.56, "isotope": "17O", "quadrupole_coupling_size_MHz": 5.97, "highest_NQR_line_MHz": 1.7}, "O4": {"Vzz_1e21_V_per_m2": -5.01, "asymmetry": 0.38, "isotope": "17O", "quadrupole_coupling_size_MHz": 3.1, "highest_NQR_line_MHz": 0.907}, "O5": {"Vzz_1e21_V_per_m2": 10.6, "asymmetry": 0.47, "isotope": "17O", "quadrupole_coupling_size_MHz": 6.59, "highest_NQR_line_MHz": 1.9}, "O6": {"Vzz_1e21_V_per_m2": 9.61, "asymmetry": 0.33, "isotope": "17O", "quadrupole_coupling_size_MHz": 5.95, "highest_NQR_line_MHz": 1.75}, "O7": {"Vzz_1e21_V_per_m2": -6.69, "asymmetry": 0.68, "isotope": "17O", "quadrupole_coupling_size_MHz": 4.14, "highest_NQR_line_MHz": 1.16}, "O8": {"Vzz_1e21_V_per_m2": 1.21, "asymmetry": 0.6, "isotope": "17O", "quadrupole_coupling_size_MHz": 0.75, "highest_NQR_line_MHz": 0.212}, "O9": {"Vzz_1e21_V_per_m2": 1.18, "asymmetry": 0.73, "isotope": "17O", "quadrupole_coupling_size_MHz": 0.728, "highest_NQR_line_MHz": 0.201}, "O10": {"Vzz_1e21_V_per_m2": -3.5, "asymmetry": 0.83, "isotope": "17O", "quadrupole_coupling_size_MHz": 2.17, "highest_NQR_line_MHz": 0.59}, "O11": {"Vzz_1e21_V_per_m2": 4.06, "asymmetry": 0.72, "isotope": "17O", "quadrupole_coupling_size_MHz": 2.51, "highest_NQR_line_MHz": 0.697}, "O12": {"Vzz_1e21_V_per_m2": 10.4, "asymmetry": 0.48, "isotope": "17O", "quadrupole_coupling_size_MHz": 6.47, "highest_NQR_line_MHz": 1.86}, "O13": {"Vzz_1e21_V_per_m2": 11.0, "asymmetry": 0.5, "isotope": "17O", "quadrupole_coupling_size_MHz": 6.79, "highest_NQR_line_MHz": 1.95}}}, "structure": {"cell": {"a": 6.634, "b": 6.998, "c": 11.781, "alpha": 89.86, "beta": 97.8, "gamma": 94.67}, "sites": [["Bi", "2i", 0.1196, 0.4084, 0.3555], ["Bi", "2i", 0.2754, 0.865, 0.8815], ["Mo", "2i", 0.245, 0.887, 0.1836], ["Mo", "2i", 0.3883, 0.3594, 0.7057], ["Te", "2i", 0.2482, 0.3941, 0.0485], ["Te", "2i", 0.3481, 0.8076, 0.5651], ["O", "2i", 0.0167, 0.0946, 0.8492], ["O", "2i", 0.0736, 0.3248, 0.1587], ["O", "2i", 0.1284, 0.6529, 0.4884], ["O", "2i", 0.1497, 0.4416, 0.7222], ["O", "2i", 0.1981, 0.8382, 0.6865], ["O", "2i", 0.2163, 0.6653, 0.0471], ["O", "2i", 0.293, 0.6564, 0.2744], ["O", "2i", 0.3168, 0.0415, 0.3003], ["O", "2i", 0.3332, 0.2305, 0.5789], ["O", "2i", 0.3373, 0.04, 0.0675], ["O", "2i", 0.4215, 0.1741, 0.8123], ["O", "2i", 0.4922, 0.5845, 0.8607], ["O", "2i", 0.5055, 0.4029, 0.3752]], "relaxed_in": "r²SCAN", "starting_structure": "a guess, made by putting other elements into another crystal's structure, and relaxing or resizing it with learned potentials"}, "ground_state": {"method": "r²SCAN", "program": "dft", "energy_above_hull_meV_per_atom": 1, "magnetic_order": "none"}, "notes_on_the_results": {"notes": ["By Löwdin's projections, Bi1's p orbital along the axis of Vzz holds 0.52 electrons, and the two across it 0.49 each on average; Bi2's p orbital along the axis of Vzz holds 0.50 electrons, and the two across it 0.47 each on average. These counts move charge from anions to cations, so they compare only between sites with like neighbours, and to about 0.03 electron. In our tests an imbalance of under 0.2 electron followed the gradient poorly.", "Where the asymmetry is near 1, Vzz's sign and axis say little.", "The remaining notes are on the crystal's structure and ground state.", "The ground state's band edges weren't searched for again with spin–orbit coupling, so its gap with that may be too wide.", "Without spin–orbit coupling, a wide gap in r²SCAN of an oxide of Bi is typically within about 10% of the measured edge of absorption."]}, "run_times": {"this_property": ["r²SCAN single point with electric field gradients (38 atoms, 80 k-points, 800 eV cutoff): 1.8 min on 16 vCPUs (AMD EPYC).", "r²SCAN single point (38 atoms, 80 k-points): 56 s on 16 vCPUs (AMD EPYC).", "Together these used 43 vCPU-minutes."]}}